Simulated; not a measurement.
{"material": "amorphous SiO₂/largely crystalline HfO₂ with an oxide layer of 75% Po and 25% La", "family": "dipole layers between amorphous silica and largely crystalline hafnia", "design": {"dopant": "La", "codopant": "Po", "share": 75}, "added_cations_1e14_per_cm2": {"La": 1.81, "Po": 5.44}, "method": "Learned potentials made this structure. NEP89 quenched the two films, and PET-MAD relaxed them, and then, with every mass set to 25 u, melted the middle of the stack at 5000 K, held it at 3200 K for 4.5 ps, cooled it to 1400 K in 9 ps and then to 100 K, and relaxed it. r²SCAN at 500 eV (PAW, Γ point, dipole correction) then relaxed it for up to 12 steps, towards 0.12 eV/Å. Atoms tagged 0 stayed where the potentials put them, and those tagged 2 moved as one body. The undoped stacks' and crystalline oxides' values were calculated beforehand in the DFT code, with the same PAW files. A threshold shift is the vacuum step of a blank, which is the same stack with a layer of HfO₂, less this stack's.", "check_against_measurements": "This method missed its check: for six elements, differences between mean shifts were 0.32 V off, where 0.25 was allowed and predicting no change gives 0.44. That supports a large change's direction, and not its size. The other quantities are unchecked. No measured shift was compared for Po.", "limits": "There is no silicon channel, gate metal or fixed charge, and the layer was put at the interface by hand. The potentials have no explicit long-range electrostatics. PET-MAD's energies favour large dipoles more than r²SCAN's do, so it probably exaggerates differences between layers. The slab's free faces can set its gap. The melt's height is fixed by an assumed volume for each oxide, which the added thickness mostly repeats.", "note": "This is one small glass. Its step scatters from glass to glass by 0.6 to 1.2 V, depending on the layer, so only the mean of many is a prediction. A state's shares are as the DFT code divides it among the atoms, and another division would give other shares.", "zero_of_the_shifts": "The blank only adds HfO₂ to HfO₂, which should shift nothing, yet its vacuum step lies 0.26 ± 0.05 V from that of the stack with no layer, for an unknown cause. So the zero of these shifts is unsure by about that much, and those from the blank were mostly more negative than the measured ones.", "threshold_shift_of_all_cells_V": {"mean": -0.697, "standard_error": 0.066, "cells": 127, "mean_from_the_stack_with_no_layer": -0.438}, "r2SCAN": {"vacuum_step_hafnia_less_silica_eV": -2.138, "slab_gap_eV": 3.205, "highest_filled_state_shares": {"O": 0.94, "Si": 0.02, "Hf": 0.0, "Po": 0.02, "La": 0.02}, "lowest_empty_state_shares": {"O": 0.49, "Si": 0.01, "Hf": 0.09, "Po": 0.39, "La": 0.03}, "threshold_shift_V": 0.194, "largest_force_left_eV_per_angstrom": 0.403, "dopants": {"La": {"effective_coordination_number": 5.04, "oxygen_bond_angstrom": 2.399, "share_of_its_oxygens_on_Si": 0.67, "share_of_its_oxygens_on_Hf": 0.11}, "Po": {"effective_coordination_number": 3.95, "oxygen_bond_angstrom": 2.103, "share_of_its_oxygens_on_Si": 0.29, "share_of_its_oxygens_on_Hf": 0.62}}, "Si_O_Si_bridges": 42, "oxygens_on_one_Si": 12, "O_O_bonds": 0}, "structure_from_the_learned_potentials": {"cell_angstrom": [10.5, 10.5, 30.0], "elements": "O O O O O Si Si O Si Si Si Si O O O O O O Si O O O Si O Si Si O Si Si O O O O O O Si O O O O Si O O O O Si Si Si O O O Si Si Si O O O O O O O Si O O O Si O O Si Si O O Hf Hf O Hf Hf O Hf O O O O O Hf O O O O Hf O O Hf Hf Hf Hf Hf O Hf O O Hf Hf O O O O O O O O Hf O O Hf O Hf O O O O O Hf O O Hf O O O O O Hf O O O O Hf O Hf O O O Hf O O O Po O Po O O La O O O O O Po O Po O O Po La Po O O", "tags": "11100010101011010011110001001100010111001110101101010011110111000111000021212112221112111112212111112221211122222222222121111112212221112112122211111111111111111111111", "positions_angstrom": [[7.501, 0.643, 9.911], [0.982, 8.228, 9.45], [2.588, 10.029, 13.056], [3.056, 2.138, 5.454], [9.836, 2.84, 7.746], [6.588, 8.017, 8.703], [10.461, 8.17, 10.716], [6.633, 6.939, 7.499], [2.6, 8.25, 9.397], [5.746, 5.693, 7.011], [6.868, 1.83, 10.769], [9.728, 3.36, 6.192], [6.191, 1.17, 12.094], [10.286, 7.629, 15.355], [7.892, 8.933, 8.549], [0.406, 3.996, 10.938], [4.562, 0.267, 6.621], [6.863, 2.815, 7.687], [6.565, 8.356, 14.289], [8.022, 2.868, 11.216], [5.356, 1.1, 14.423], [6.381, 7.411, 10.189], [1.737, 2.535, 6.287], [1.404, 1.349, 7.364], [3.181, 6.99, 6.867], [0.624, 5.476, 10.313], [0.522, 5.616, 8.696], [4.098, 9.515, 7.488], [1.46, 0.739, 13.511], [2.885, 7.311, 13.076], [2.936, 9.624, 8.639], [5.341, 8.984, 8.377], [10.031, 4.957, 6.317], [0.304, 10.494, 14.347], [1.696, 6.51, 6.466], [1.22, 2.533, 11.054], [3.188, 8.492, 10.893], [4.663, 5.91, 11.609], [3.284, 7.019, 8.501], [5.412, 4.876, 8.372], [2.36, 8.635, 12.29], [0.594, 1.669, 9.824], [7.336, 5.529, 11.683], [1.871, 3.975, 7.056], [0.752, 1.629, 12.355], [6.883, 3.196, 6.092], [3.124, 6.004, 12.084], [8.874, 7.252, 16.172], [3.531, 8.483, 6.365], [2.668, 4.792, 13.058], [0.426, 2.668, 5.332], [6.166, 6.615, 11.603], [5.512, 3.273, 8.487], [0.095, 1.511, 8.319], [10.036, 6.592, 10.842], [3.724, 4.225, 19.04], [2.106, 5.992, 10.812], [5.631, 1.816, 20.943], [6.562, 4.777, 5.962], [7.235, 9.812, 13.897], [5.506, 5.059, 17.075], [8.592, 10.108, 9.346], [9.449, 0.382, 8.221], [4.343, 6.039, 6.287], [8.344, 2.953, 5.484], [6.757, 0.862, 13.655], [5.685, 2.656, 9.985], [2.791, 2.711, 11.121], [0.892, 5.282, 7.157], [4.426, 1.811, 6.245], [4.299, 2.592, 7.668], [5.72, 2.302, 5.397], [7.355, 1.974, 24.238], [0.38, 2.964, 20.548], [2.102, 0.83, 24.658], [0.401, 8.216, 20.423], [3.854, 1.981, 24.238], [7.102, 9.524, 19.084], [3.962, 3.329, 17.256], [2.099, 6.084, 24.666], [0.351, 3.234, 22.659], [9.102, 8.524, 24.607], [7.612, 7.345, 15.109], [5.532, 9.657, 21.073], [3.977, 3.03, 20.616], [5.606, 0.83, 24.661], [2.156, 1.874, 20.774], [3.772, 6.894, 18.708], [2.138, 9.681, 20.981], [7.297, 3.111, 20.532], [0.283, 4.208, 18.903], [0.349, 5.759, 22.851], [3.85, 7.234, 24.236], [2.201, 0.429, 19.342], [9.102, 9.892, 23.129], [0.66, 3.091, 17.171], [9.099, 5.698, 19.125], [7.223, 6.699, 18.929], [7.231, 8.107, 20.554], [2.118, 9.094, 16.291], [9.1, 6.082, 24.668], [0.351, 1.977, 24.239], [5.603, 9.895, 23.133], [5.667, 4.287, 21.014], [5.602, 6.086, 24.665], [2.114, 4.78, 17.258], [8.856, 8.471, 17.226], [4.013, 1.677, 18.96], [7.354, 0.509, 22.84], [5.601, 3.272, 24.613], [9.103, 3.269, 24.621], [2.101, 9.898, 23.129], [2.098, 8.525, 24.601], [0.351, 8.485, 22.648], [7.352, 7.231, 24.238], [0.351, 0.512, 22.843], [9.101, 4.641, 23.146], [7.361, 3.232, 22.66], [5.598, 8.526, 24.607], [9.066, 7.137, 20.591], [3.852, 8.486, 22.649], [5.283, 8.58, 15.25], [2.132, 5.607, 19.254], [0.68, 9.537, 18.907], [0.641, 3.921, 15.266], [5.577, 0.405, 19.518], [2.018, 4.424, 20.957], [7.356, 8.481, 22.651], [3.851, 5.758, 22.852], [7.217, 1.563, 19.055], [3.855, 0.512, 22.845], [5.602, 4.646, 23.143], [2.104, 3.272, 24.613], [2.163, 7.123, 20.682], [9.066, 4.409, 20.909], [9.128, 1.849, 20.654], [0.35, 7.233, 24.235], [9.234, 2.454, 16.928], [3.875, 8.233, 20.521], [9.1, 0.825, 24.659], [9.146, 9.637, 20.874], [7.354, 5.758, 22.852], [2.099, 4.645, 23.142], [3.854, 3.234, 22.656], [0.771, 8.539, 12.061], [7.743, 4.069, 18.694], [7.996, 3.958, 12.95], [8.907, 5.802, 16.933], [7.478, 3.584, 16.692], [7.912, 1.942, 13.976], [5.764, 2.435, 16.966], [4.153, 2.813, 13.016], [6.126, 3.95, 13.543], [9.362, 9.334, 10.55], [6.208, 7.636, 12.87], [3.659, 3.996, 15.323], [0.538, 1.659, 18.854], [5.579, 6.948, 17.65], [5.509, 7.186, 20.758], [8.959, 0.365, 19.151], [0.404, 6.723, 18.941], [2.551, 1.58, 14.336], [2.102, 5.292, 15.127], [3.83, 10.414, 15.608], [0.177, 9.508, 16.209], [3.921, 9.662, 18.976], [2.377, 2.017, 17.046]]}, "structure_after_r2SCAN": {"cell_angstrom": [10.5, 10.5, 30.0], "elements": "O O O O O Si Si O Si Si Si Si O O O O O O Si O O O Si O Si Si O Si Si O O O O O O Si O O O O Si O O O O Si Si Si O O O Si Si Si O O O O O O O Si O O O Si O O Si Si O O Hf Hf O Hf Hf O Hf O O O O O Hf O O O O Hf O O Hf Hf Hf Hf Hf O Hf O O Hf Hf O O O O O O O O Hf O O Hf O Hf O O O O O Hf O O Hf O O O O O Hf O O O O Hf O Hf O O O Hf O O O Po O Po O O La O O O O O Po O Po O O Po La Po O O", "tags": "11100010101011010011110001001100010111001110101101010011110111000111000021212112221112111112212111112221211122222222222121111112212221112112122211111111111111111111111", "positions_angstrom": [[7.498, 0.653, 9.961], [0.976, 8.243, 9.448], [2.569, 10.122, 12.997], [3.056, 2.138, 5.454], [9.836, 2.84, 7.746], [6.588, 8.017, 8.703], [10.453, 8.19, 10.708], [6.633, 6.939, 7.499], [2.593, 8.25, 9.38], [5.746, 5.693, 7.011], [6.83, 1.861, 10.775], [9.728, 3.36, 6.192], [6.104, 1.274, 12.112], [10.322, 7.741, 15.346], [7.892, 8.933, 8.549], [0.418, 4.035, 10.947], [4.562, 0.267, 6.621], [6.863, 2.815, 7.687], [6.514, 8.428, 14.191], [7.953, 2.942, 11.213], [5.401, 1.213, 14.5], [6.372, 7.385, 10.179], [1.737, 2.535, 6.287], [1.404, 1.349, 7.364], [3.181, 6.99, 6.867], [0.617, 5.505, 10.302], [0.522, 5.616, 8.696], [4.098, 9.515, 7.488], [1.482, 0.805, 13.532], [2.893, 7.39, 13.034], [2.936, 9.624, 8.639], [5.341, 8.984, 8.377], [10.031, 4.957, 6.317], [0.258, 10.583, 14.309], [1.696, 6.51, 6.466], [1.254, 2.584, 11.06], [3.189, 8.529, 10.869], [4.635, 5.877, 11.614], [3.284, 7.019, 8.501], [5.412, 4.876, 8.372], [2.358, 8.718, 12.247], [0.627, 1.706, 9.828], [7.302, 5.579, 11.818], [1.871, 3.975, 7.056], [0.794, 1.737, 12.403], [6.883, 3.196, 6.092], [3.093, 6.06, 12.042], [8.788, 7.571, 15.994], [3.531, 8.483, 6.365], [2.532, 4.913, 13.04], [0.426, 2.668, 5.332], [6.122, 6.632, 11.607], [5.512, 3.273, 8.487], [0.095, 1.511, 8.319], [10.026, 6.614, 10.845], [3.39, 5.056, 19.009], [2.097, 6.062, 10.763], [5.316, 2.64, 20.904], [6.562, 4.777, 5.962], [7.174, 9.874, 13.79], [5.186, 5.801, 17.168], [8.573, 10.123, 9.346], [9.449, 0.382, 8.221], [4.343, 6.039, 6.287], [8.344, 2.953, 5.484], [6.744, 0.939, 13.631], [5.66, 2.659, 9.974], [2.823, 2.793, 11.195], [0.892, 5.282, 7.157], [4.426, 1.811, 6.245], [4.299, 2.592, 7.668], [5.72, 2.302, 5.397], [7.047, 2.832, 24.174], [0.056, 3.813, 20.541], [1.794, 1.688, 24.594], [0.11, 9.081, 20.352], [3.546, 2.838, 24.174], [6.787, 10.323, 18.94], [3.617, 3.981, 17.317], [1.791, 6.942, 24.602], [0.044, 4.092, 22.595], [8.794, 9.382, 24.543], [7.648, 7.408, 14.833], [5.22, 10.458, 20.992], [3.672, 3.884, 20.588], [5.299, 1.688, 24.597], [1.836, 2.738, 20.668], [3.24, 7.747, 18.602], [1.857, 10.554, 20.881], [6.974, 3.913, 20.509], [0.0, 5.009, 18.872], [0.042, 6.617, 22.787], [3.542, 8.092, 24.171], [1.874, 1.363, 19.188], [8.795, 10.749, 23.065], [0.266, 3.842, 17.141], [8.842, 6.48, 19.126], [7.148, 7.544, 18.831], [7.02, 8.989, 20.424], [2.194, 9.156, 16.07], [8.792, 6.94, 24.604], [0.043, 2.835, 24.174], [5.296, 10.753, 23.068], [5.348, 5.144, 20.96], [5.294, 6.944, 24.601], [1.794, 5.426, 17.144], [8.642, 8.96, 16.791], [3.734, 2.512, 18.958], [7.047, 1.367, 22.776], [5.294, 4.13, 24.548], [8.795, 4.126, 24.557], [1.793, 10.756, 23.065], [1.791, 9.383, 24.537], [0.043, 9.343, 22.584], [7.045, 8.089, 24.174], [0.043, 1.37, 22.779], [8.794, 5.499, 23.082], [7.054, 4.09, 22.595], [5.29, 9.384, 24.543], [8.829, 7.986, 20.586], [3.545, 9.344, 22.585], [5.339, 8.658, 15.299], [1.792, 6.429, 19.174], [0.412, 10.374, 18.797], [0.378, 4.379, 15.167], [5.299, 1.227, 19.451], [1.701, 5.28, 20.922], [7.049, 9.339, 22.587], [3.543, 6.616, 22.788], [6.93, 2.375, 19.05], [3.548, 1.37, 22.781], [5.294, 5.504, 23.079], [1.796, 4.129, 24.549], [1.812, 7.958, 20.663], [8.786, 5.253, 20.881], [8.796, 2.686, 20.65], [0.042, 8.091, 24.171], [8.824, 3.185, 16.982], [3.469, 9.121, 20.391], [8.793, 1.683, 24.595], [8.829, 10.495, 20.776], [7.046, 6.616, 22.787], [1.791, 5.502, 23.078], [3.546, 4.092, 22.592], [0.766, 8.565, 12.056], [7.383, 4.88, 18.718], [7.973, 3.943, 12.974], [8.765, 6.235, 16.941], [7.078, 4.34, 16.748], [7.96, 1.957, 13.868], [5.441, 3.128, 17.016], [4.109, 2.985, 13.148], [6.162, 4.016, 13.759], [9.357, 9.355, 10.548], [6.021, 7.738, 12.806], [3.41, 4.379, 15.344], [0.08, 2.45, 18.895], [5.244, 7.646, 17.895], [5.196, 8.073, 20.169], [8.715, 1.279, 19.068], [0.092, 7.581, 18.843], [2.545, 1.58, 14.478], [1.894, 5.685, 14.97], [3.945, 10.515, 15.746], [0.243, 9.639, 16.137], [3.621, 10.509, 18.804], [1.942, 2.671, 17.252]]}, "run_times": ["melt and quench of 2 cells with the learned potential PET-MAD, 64 runs (167 atoms): 2,121 to 5,614 s each on 4 vCPUs (AMD EPYC, Intel Xeon).", "r²SCAN relaxation, 128 runs (167 atoms): 525 to 2,650 s each on 16 vCPUs (AMD EPYC, Intel Xeon).", "HSE06 single point, 4 runs (167 atoms): 605 to 1,013 s each on 16 vCPUs (AMD EPYC)."]}